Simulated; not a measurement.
{"formula": "Y2Mg3In4", "space_group": "Cmce", "property": "relaxed structure and formation energy", "method": {"name": "r²SCAN", "program": "dft", "known_error": "On alloys and other crystals with few anions or none in our tests, it missed measured formation enthalpies by 0.05 eV per atom and volumes by 1.5% on average. Its competing phases and elements may have used any of our builds. Put on one zero, their energies agreed within 0.13 meV per atom in nine of ten, but about one magnetic run in fifty ended in another state."}, "notes": ["A learned potential took the relaxation's first steps, and DFT finished it. No distortion of lower symmetry was looked for, except any that an order of spins or orbitals brings, so the crystal may be unstable against one.", "The hull is built from a list of measured and predicted phases of these elements, in the same method. Most of those were relaxed by a learned potential and then loosely by DFT, which in a few left the potential's cell as it was.", "In our tests the cohesive energies of 22 transition metals missed by 0.4 eV per atom on average, and a compound carries its elements' errors in proportion.", "The states at the Fermi level are averaged over about 0.1 eV.", "A label such as Mg1 counts that element's sites, in the structure's order.", "The formation energy is relative to hcp Y (ferromagnetic in r²SCAN, unlike the real metal; the moments lower that metal by about 40 meV per Y atom), hcp Mg and tetragonal In.", "Our list of phases has no other structure of this formula, so none was compared."], "values": {"formation_energy_eV_per_atom": -0.364, "energy_above_hull_meV_per_atom": 95, "cohesive_energy_eV_per_atom": 2.92, "band_gap_eV": 0.0, "states_at_fermi_level_per_eV_per_atom": 0.46, "unenhanced_sommerfeld_coefficient_mJ_per_K2_per_mol_of_atoms": 1.09, "density_g_per_cm3": 5.34, "volume_Å3_per_atom": 24.53, "magnetic_order": "none", "dimensions_of_bonding": 3, "is_polar": false, "nearest_neighbours_Å": {"Mg–In": 2.81, "Y–In": 3.31}, "neighbours": {"Y": "8 In (7 at 3.31 to 3.44 and 1 at 4.04 Å), 7 Mg at 3.43 to 4.03 Å and 3 Y (1 at 3.78 and 2 at 3.99 Å)", "Mg1": "6 In (4 at 2.81 and 2 at 2.88 Å) and 6 Y (2 at 3.68 and 4 at 3.69 Å) [icosahedron]", "Mg2": "5 In (3 at 2.93 and 2 at 2.96 Å), 2 Mg at 3.17 Å and 4 Y (2 at 3.43 and 2 at 4.03 Å)", "In1": "3 Mg (2 at 2.81 and 1 at 2.93 Å), 4 In (2 at 3.17 and 2 at 3.29 Å) and 4 Y (2 at 3.36 and 2 at 3.40 Å)", "In2": "5 Mg (1 at 2.88, 2 at 2.93 and 2 at 2.96 Å), 2 In at 3.29 Å and 4 Y (1 at 3.31, 2 at 3.44 and 1 at 4.04 Å)"}, "lowest_mixture_of_other_formulas": [{"formula": "YMgIn2", "space_group": "P4/mmm", "share_of_atoms": 0.889, "formation_energy_eV_per_atom": -0.517, "structure_is_from": "Alexandria"}, {"formula": "Mg", "share_of_atoms": 0.111}], "energy_above_that_mixture_meV_per_atom": 95}, "structure": {"cell": {"a": 6.333, "b": 16.954, "c": 8.226}, "sites": [["Y", "8f", 0, 0.0997, 0.3976], ["Mg", "4a", 0, 0, 0], ["Mg", "8e", 0.25, 0.2641, 0.25], ["In", "8e", 0.25, 0.4371, 0.25], ["In", "8f", 0, 0.1697, 0.0222]], "relaxed_in": "r²SCAN", "before_relaxation": {"source": "a calculated one from the Alexandria database", "space_group": "Cmce", "cell": {"a": 6.334, "b": 16.998, "c": 8.324}, "sites": [["Y", "8f", 0, 0.1006, 0.3986], ["Mg", "4a", 0, 0, 0], ["Mg", "8e", 0.25, 0.2653, 0.25], ["In", "8e", 0.25, 0.4384, 0.25], ["In", "8f", 0, 0.1704, 0.0249]]}}, "notes_on_the_results": {"notes": ["No lower state came from starting with parallel or opposed spins."]}, "run_times": {"relaxation_and_ground_state": ["The learned potential PET-MAD, first guess at the structure, which DFT may not use (18 atoms): 9 s on 4 vCPUs (Intel Xeon).", "r²SCAN single point, 2 runs (18 atoms): 16 s (96 k-points, light settings) and 60 s (24 k-points, spin-polarised) on 4 vCPUs (Intel Xeon).", "r²SCAN single point, 8 runs: from 18 s (18 atoms, 216 k-points) to 71 s (36 atoms, 48 k-points, spin-polarised, light settings) on 16 vCPUs (Intel Xeon), summing to 4.5 min.", "r²SCAN relaxation (18 atoms, 96 k-points, 5 steps): 15 s on 16 vCPUs (Intel Xeon).", "r²SCAN single point with band energies (18 atoms, 120 k-points, bands at 115 k-points): 31 s on 16 vCPUs (Intel Xeon).", "Together these used 89 vCPU-minutes."]}}